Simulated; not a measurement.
{"formula": "Sr2ZrNbO6", "space_group": "P4/mmm", "property": "magnetic ordering temperature, exchange couplings and magnons", "method": {"name": "r²SCAN linear response, with a classical Monte Carlo", "program": "The DFT code and UppASD 6.0.2"}, "notes": ["These values belong to the calculated collinear order, which may well not be the real one, and another order would have others.", "The spins are turned slightly, with all the electrons free to relax, and the energy is mapped on E = −Σ J e·e over pairs of unit vectors, so a positive J favours parallel spins.", "The model leaves out anisotropy, which can hold a collinear order against a small gain.", "The Curie–Weiss temperature is much rougher than an ordering temperature, and can have the wrong sign where couplings compete.", "A coupling's neighbours are the number of such pairs that an atom of its first site has, on average.", "The remaining notes are on the crystal's structure and ground state.", "Without a U, r²SCAN can turn an insulating oxide or halide with moments into a metal.", "r²SCAN can give a metal moments that are too large, or that the real one lacks, and can choose the wrong order."], "caution": "Some of these results are doubtful; see the notes after them.", "values": {"neel_temperature_K": null, "mean_field_temperature_K": null, "curie_weiss_temperature_K": 66, "model_keeps_the_order": false, "magnon_bandwidth_meV": null, "mean_spins_with_what_they_induce_μB": {"Nb": 0.56}, "chief_couplings": [{"pair": "Nb–Nb", "distance_Å": 4.09, "neighbours": 4, "spins": "parallel", "J_meV": 13.4}, {"pair": "Nb–Nb", "distance_Å": 5.79, "neighbours": 4, "spins": "parallel", "J_meV": -6.3}, {"pair": "Nb–Nb", "distance_Å": 8.18, "neighbours": 4, "spins": "parallel", "J_meV": -1.0}, {"pair": "Nb–Nb", "distance_Å": 8.2, "neighbours": 2, "spins": "opposed", "J_meV": -2.5}, {"pair": "Nb–Nb", "distance_Å": 9.16, "neighbours": 8, "spins": "parallel", "J_meV": 1.4}, {"pair": "Nb–Nb", "distance_Å": 9.16, "neighbours": 8, "spins": "opposed", "J_meV": -1.0}, {"pair": "Nb–Nb", "distance_Å": 11.58, "neighbours": 4, "spins": "parallel", "J_meV": 0.5}, {"pair": "Nb–Nb", "distance_Å": 11.58, "neighbours": 8, "spins": "opposed", "J_meV": -0.4}, {"pair": "Nb–Nb", "distance_Å": 14.76, "neighbours": 8, "spins": "parallel", "J_meV": -0.8}]}, "structure": {"cell": {"a": 4.092, "c": 8.201}, "sites": [["Sr", "2g", 0, 0, 0.2533], ["Zr", "1c", 0.5, 0.5, 0], ["Nb", "1d", 0.5, 0.5, 0.5], ["O", "2e", 0, 0.5, 0.5], ["O", "2f", 0, 0.5, 0], ["O", "2h", 0.5, 0.5, 0.2546]], "relaxed_in": "r²SCAN", "starting_structure": "a calculated one from the Alexandria database"}, "ground_state": {"method": "r²SCAN", "program": "dft", "energy_above_hull_meV_per_atom": 47, "magnetic_order": "antiferromagnetic"}, "notes_on_the_results": {"notes": ["An oxide or a halide without a gap is often a false metal, whose couplings can be far from the real crystal's.", "In this calculation it is a metal.", "All of one atom's couplings add up to: Nb +44.3 meV. In such a sum each counts as positive where it favours this order. The model fades them out between 12 and 24 Å, and each sum is of the faded ones, though the chief couplings are given whole. In the model, parallel spins lie 14 meV per spin above this order, with the structure held.", "Cooled in UppASD, the model ends in a spiral or canted state, 0.24 meV per spin below this order. That gain is 1.1% of the cooled state's energy. In that state the Nb–Nb pairs at 4.09 Å that are parallel in this order have a mean cosine of +0.91, and the Nb–Nb pairs at 9.16 Å that are parallel in this order have a mean cosine of +0.61.", "In a classical Monte Carlo (UppASD) the cooled state orders at 92 K, against 173 K in mean field. Since that state isn't the collinear order that was calculated, neither of its temperatures is given as a value. Couplings from small turns may not hold so far from the calculated order, so they suggest only that turning some spins would lower it. Moments this small change their size as they turn, which the model leaves out, so the temperatures may be wrong by a factor of two or more.", "The response is on a k-mesh of 432 points, with a smearing of 0.1 eV.", "A metal's distant couplings converge slowly. In our test on 142 metals of up to 16 atoms, by the force theorem, a k-mesh 1.5 times as fine, with the couplings faded out by 36 Å, changed the mean-field temperature by a median 1%. It changed those stiffnesses and magnon speeds that we would give as values by a median 3%, and one in ten by over 14%, and it reversed the order's stability against small turns in 9 of the metals."]}, "run_times": {"this_property": ["r²SCAN single point (20 atoms, 50 k-points, spin-polarised, light settings): 8 s on 4 vCPUs (AMD EPYC).", "r²SCAN single point with exchange couplings (20 atoms, 432 k-points, spin-polarised): 16 min on 8 vCPUs (Intel Xeon).", "UppASD, classical Heisenberg Monte Carlo temperature scan with the model's ground state (2 spins and 424 couplings per cell, supercells of some thousands of spins): 5.5 min on 2 vCPUs (AMD EPYC).", "Together these used 2.3 vCPU-hours."]}}